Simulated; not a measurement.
{"formula": "ZnAlAsS", "space_group": "R3m", "property": "band gap", "method": {"name": "HSE06, without phonons or spin–orbit coupling, but for the values that name the coupling", "program": "dft", "known_error": "In our tests on 150 semiconductors to which it gave 1 to 4 eV, HSE06 missed the measured gap by 0.3 eV on average, and was up to about 1 eV too narrow in ionic ones."}, "notes": ["In our tests on 16 gaps under 4 eV, HSE06 with the coupling was 0.2 eV narrower than measured on average, and it can be 1 eV narrower in an ionic crystal."], "structure": {"cell": {"a": 3.932, "c": 19.067}, "sites": [["Zn", "3a", 0, 0, 0], ["Al", "3a", 0, 0, 0.4972], ["As", "3a", 0, 0, 0.8733], ["S", "3a", 0, 0, 0.3762]], "relaxed_in": "r²SCAN", "starting_structure": "a calculated one from the Alexandria database"}, "values": {"band_gap_eV": 2.27, "gap_type": "direct", "valence_top_at": "Γ", "conduction_bottom_at": "Γ", "least_direct_gap_eV": 2.27, "band_gap_with_spin_orbit_eV": 2.18}, "ground_state": {"method": "r²SCAN", "program": "dft", "energy_above_hull_meV_per_atom": 3, "band_gap_eV": 1.82, "magnetic_order": "none"}, "notes_on_the_results": {"notes": ["The gap with spin–orbit coupling is HSE06's, less the 0.09 eV that the coupling takes from the gap in r²SCAN on this structure."]}, "run_times": {"this_property": ["HSE06 single point (4 atoms, 108 k-points): 11 s on 16 vCPUs (AMD EPYC).", "r²SCAN+SOC single point with band energies (4 atoms, 108 k-points, with a search for the band edges): 23 s on 4 vCPUs (AMD EPYC).", "Together these used 4.5 vCPU-minutes.", "Of these, the runs added for a study of the band edges with spin–orbit coupling used 92 vCPU-seconds."]}}